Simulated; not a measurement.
{"formula": "CaGe3Br8", "space_group": "R-3m", "property": "electric field gradients and quadrupole couplings", "method": {"name": "r²SCAN+rVV10", "program": "dft", "known_error": "In our tests on 74 crystals, 83 quadrupole couplings of various elements lay typically 10% from the measured ones, and within 25% four times in five, though small ones can be far off."}, "notes": ["The gradients are for atoms at rest. Vzz is the tensor's principal value of largest size. A coupling is the size of eQVzz/h, for the isotope's tabulated quadrupole moment Q (Stone, IAEA, INDC(NDS)-0833, 2021). A site's number counts its element's sites in the structure's order.", "The remaining notes are on the crystal's structure and ground state.", "The gap of a halide in r²SCAN+rVV10 is typically 25 to 35% too narrow, by our tests."], "structure": {"cell": {"a": 8.112, "c": 18.955}, "sites": [["Ca", "3a", 0, 0, 0], ["Ge", "9e", 0.5, 0, 0], ["Br", "6c", 0, 0, 0.2493], ["Br", "18h", 0.1634, 0.8366, 0.5827]], "relaxed_in": "r²SCAN+rVV10", "starting_structure": "a calculated one from the Alexandria database"}, "values": {"sites": {"Ca": {"Vzz_1e21_V_per_m2": 0.46, "asymmetry": 0.0, "isotope": "43Ca", "quadrupole_coupling_size_MHz": 0.458, "highest_NQR_line_MHz": 0.098}, "Ge": {"Vzz_1e21_V_per_m2": 0.79, "asymmetry": 0.09, "isotope": "73Ge", "quadrupole_coupling_size_MHz": 3.74, "highest_NQR_line_MHz": 0.623}, "Br1": {"Vzz_1e21_V_per_m2": -1.3, "asymmetry": 0.0, "Vzz_axis": "along c", "isotope": "79Br", "quadrupole_coupling_size_MHz": 9.67, "highest_NQR_line_MHz": 4.83}, "Br2": {"Vzz_1e21_V_per_m2": -10.7, "asymmetry": 0.19, "Vzz_axis": "towards a neighbouring Ca", "isotope": "79Br", "quadrupole_coupling_size_MHz": 80.1, "highest_NQR_line_MHz": 40.3}}}, "ground_state": {"method": "r²SCAN+rVV10", "program": "dft", "energy_above_hull_meV_per_atom": 14, "magnetic_order": "none"}, "notes_on_the_results": {"notes": ["By Löwdin's projections, Br1's p orbital along the axis of Vzz holds 1.78 electrons, and the two across it 1.74 each on average; Br2's p orbital along the axis of Vzz holds 1.86 electrons, and the two across it 1.73 each on average. These counts move charge from anions to cations, so they compare only between sites with like neighbours, and to about 0.03 electron. In our tests an imbalance of under 0.2 electron followed the gradient poorly.", "The remaining notes are on the crystal's structure and ground state.", "The crystal's relaxation began in space group C2/m with 12 atoms in the primitive cell, and ended within 0.03 Å of the higher symmetry of space group R-3m."]}, "run_times": {"this_property": ["r²SCAN+rVV10 single point with electric field gradients (12 atoms, 120 k-points): 8 s on 16 vCPUs (Intel Xeon).", "r²SCAN+rVV10 single point (12 atoms, 120 k-points): 13 s on 16 vCPUs (Intel Xeon).", "Together these used 5.6 vCPU-minutes."]}}